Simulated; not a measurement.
{"material": "amorphous Ge₃₁Se₄₆S₂₃", "nominal_atomic_percent": {"Ge": 31.0, "S": 23.0, "Se": 46.0}, "how_its_cells_were_made": "A learned potential (a NEP) cooled 6 melts of about 100 atoms (starting temperature 1200 K) at 0.7 K/ps, under 0.3 GPa, and another, PET-MAD, annealed them. VASP, in r²SCAN+rVV10 without spin, then relaxed each glass's atoms and volume at 0 K. The melts were cooled under a load, which was chosen to bring six trial glasses near their measured densities. So fast a quench leaves more disorder than a real glass has, and the composition may really crystallise or unmix.", "cell": "Number 5 of 6. One cell's values scatter about the glass's.", "atoms_in_the_cell": {"Ge": 31, "S": 23, "Se": 46}, "structure": {"method": "A learned potential's quench, last relaxed in r²SCAN+rVV10 by our DFT code.", "cubic_cell_side_angstrom": 14.502, "positions_angstrom": {"Ge": [[10.71, 7.26, 2.59], [8.84, 1.78, 2.37], [13.88, 2.51, 10.44], [13.12, 1.71, 13.44], [13.93, 2.47, 7.02], [0.68, 0.05, 1.84], [3.02, 6.13, 0.86], [12.28, 10.63, 7.3], [9.58, 9.64, 12.09], [8.13, 3.89, 7.13], [7.2, 2.43, 13.54], [13.22, 9.51, 3.9], [11.15, 8.29, 9.71], [4.52, 4.24, 13.66], [4.63, 3.68, 7.5], [2.35, 2.09, 8.74], [10.87, 1.84, 8.54], [0.62, 11.51, 1.36], [1.32, 8.83, 13.35], [3.51, 9.7, 7.47], [9.97, 0.31, 13.97], [0.77, 9.09, 6.63], [12.42, 7.46, 12.42], [14.07, 3.1, 3.45], [8.15, 9.03, 0.65], [6.67, 10.25, 3.45], [3.52, 9.88, 10.85], [6.2, 9.78, 12.16], [9.59, 13.2, 7.8], [7.96, 11.88, 5.71], [6.58, 2.83, 4.86]], "S": [[5.14, 5.4, 0.98], [1.7, 8.6, 11.17], [5.32, 8.59, 10.5], [12.13, 1.14, 10.24], [13.78, 3.9, 8.74], [9.54, 13.48, 5.58], [3.27, 11.22, 9.11], [9.14, 0.5, 9.02], [10.37, 2.75, 3.72], [5.04, 2.08, 13.89], [9.25, 7.78, 10.85], [7.08, 10.87, 1.35], [8.03, 0.48, 12.87], [1.03, 0.97, 7.29], [10.07, 9.74, 14.25], [11.72, 9.25, 2.27], [13.51, 3.64, 12.3], [7.39, 1.84, 6.73], [14.14, 10.08, 8.35], [8.47, 7.51, 2.22], [11.06, 2.24, 14.01], [7.83, 11.84, 7.95], [2.26, 7.87, 7.8]], "Se": [[4.36, 3.55, 5.15], [14.13, 7.29, 14.02], [6.38, 5.14, 8.19], [11.9, 1.36, 6.48], [11.44, 5.65, 0.93], [11.9, 9.91, 11.39], [0.49, 11.04, 13.52], [4.61, 1.48, 8.45], [8.63, 9.84, 4.71], [10.01, 4.09, 8.57], [12.23, 1.63, 3.09], [11.11, 6.28, 4.57], [7.98, 11.28, 11.58], [10.57, 6.25, 13.36], [9.56, 14.13, 1.68], [5.36, 4.88, 11.56], [12.58, 11.47, 5.11], [2.54, 4.43, 8.31], [5.55, 7.48, 5.46], [14.36, 5.09, 2.1], [7.57, 4.16, 11.92], [8.38, 3.49, 0.78], [11.65, 12.45, 8.68], [4.98, 8.59, 3.45], [5.94, 12.24, 4.54], [13.28, 13.93, 12.77], [1.24, 1.41, 3.68], [11.05, 13.25, 12.55], [6.88, 7.96, 13.49], [0.79, 9.59, 2.71], [14.29, 4.22, 5.5], [6.72, 1.17, 3.23], [12.84, 6.71, 10.2], [2.33, 10.62, 5.65], [2.22, 4.76, 13.6], [1.94, 5.78, 2.96], [0.6, 1.77, 0.2], [10.65, 8.85, 7.5], [8.16, 4.62, 4.82], [2.46, 13.0, 1.61], [13.7, 7.74, 5.39], [5.78, 9.12, 7.1], [13.37, 13.0, 1.96], [1.52, 1.56, 10.87], [4.34, 11.14, 12.7], [3.19, 8.44, 0.24]]}}, "density": {"method": "The volume that VASP's r²SCAN+rVV10 gave after the learned potential's quench.", "known_error": "It was about 4% under the measured density in 32 chalcogenide glasses and films.", "g_per_cm3": 3.6}, "thermal_conductivity": {"method": "Calculated by the harmonic theory of Allen and Feldman, in r²SCAN+rVV10 without spin, by our plane-wave PAW DFT code. That relaxed the cell's atoms again at its volume, to 0.003 eV/Å, and found its force constants by perturbation theory, at 300 eV and Γ. They were interpolated to 4×4×4 wavevectors, with the long-ranged forces of the Born charges. A mode's diffusivity sums its couplings to the others by the heat flux, and we gave that sum's delta function a Gaussian's standard deviation of 0.5 meV, which is four spacings of the lower half of the modes. The modes have Bose–Einstein statistics, and the structure is frozen at every temperature. Anharmonicity, the long free paths of sound waves, any electrons' heat and a film's interfaces are left out.", "known_error": "It usually reads low, and it failed its check on changes. For about 35 chalcogenide glasses and films at room temperature, it gave a median of about 0.75 of the measured value, and 0.6 to 1.15 for eight in ten. Most bulk selenides read about 0.7, as did Ge₂Sb₂Te₅, the best-measured film, while one laboratory's films and two Te-rich glasses mostly read high. It followed the changes among bulk Ge–Ga–Se glasses, but among like tellurides it did worse than assuming none. Other temperatures are unchecked, and many such glasses soften or crystallise below 600 K.", "at_300_k_w_per_m_k": 0.146, "along_x_y_and_z_at_300_k_w_per_m_k": [0.187, 0.0841, 0.167], "by_temperature_w_per_m_k": {"100 K": 0.126, "150 K": 0.136, "200 K": 0.142, "250 K": 0.144, "300 K": 0.146, "400 K": 0.148, "500 K": 0.149, "600 K": 0.149}}, "dielectric_response": {"method": "Perturbation theory in r²SCAN+rVV10 by our DFT code, on one shifted k-point, with the ions' part from the harmonic modes at Γ. One soft mode can dominate that part in a cell.", "known_error": "These weren't checked against measurements, and defect levels in a quenched cell's gap can inflate them. In 99 chalcogenide cells the electronic constant was a median 6% above that of a method in VASP, and the static one 9%.", "electronic_dielectric_constant": 5.34, "static_dielectric_constant": 7.34, "mean_born_charges_e": {"Ge": 2.39, "S": -1.34, "Se": -0.94}}, "run_times": ["r²SCAN+rVV10 relaxation, perturbation theory with a field and Allen–Feldman sums in our DFT code (100 atoms): 898 s on 16 vCPUs (AMD EPYC)."]}